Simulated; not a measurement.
{"material": "P4/nmm HfSiS(001) on Cmcm NbB(010)", "family": "joints between two conductors", "design": {"substrate": "NbB", "film": "HfSiS", "fit": 1}, "method": "One abrupt interface between two stoichiometric slabs in vacuum, at 0 K, with the film strained to the substrate. Indices are on the axes of each space group's standard setting. Each crystal was relaxed beforehand in r²SCAN+rVV10 in VASP. The learned potential PET-MAD ranked its faces and endings, and with D3 chose the arrangement, and but for magnetic metals and some other magnets set the film's thinning and inner displacements and each slab's far face, which DFT holds as they are. r²SCAN+rVV10 in our DFT code (PAW, 480 eV, dipole correction) relaxed up to 6 Å on each side of the interface, and the same atoms of each slab alone, for up to three pairs of endings. The values are those of the pair with the highest work of separation less the cost of its two cuts, which is the potential's less what the bare slabs gain in DFT.", "check_against_measurements": {"summary": "The works were compared with published values for 30 pairs. The 6 pairs of solid elements, whose values rest on estimated surface energies, were 0.27 J/m² off (root mean square), but the 24 of a metal on a carbide, nitride or boride, mostly measured as liquid drops and then raised by 28% (the median by which the solid metals' calculated surface energies exceed their liquids' measured surface tensions), were 1.3 J/m² too high on average, and their differences hardly beat predicting none (1.15 against 1.26 J/m²). The work functions of 41 faces, nearly all of elements, were 0.31 eV off, and 0.11 eV too low on average. Works between other compounds, and the distance, are unchecked. About a fifth of the library was added after this comparison: most of its magnets, ordered alloys and semimetals, every crystal of over 24 atoms, and those with Pr, Nd or a noble gas.", "properties": {"work of separation": {"bar": "missed, with an error in a change of 1.18 J/m², against a bar of 0.45 and 1.44 for predicting no change", "least_change_taken_as_resolved": "1.45 J/m²"}, "contact potential": {"bar": "missed, with an error in a change of 0.41 eV, against a bar of 0.30 and 0.82 for predicting no change", "least_change_taken_as_resolved": "0.45 eV"}}}, "warnings": ["Nothing tests how far the two crystals would react in time, or whether this interface could be grown. Other faces, endings or oxygen contents can give very different values."], "caution": "Some of these results are doubtful; see the notes after them.", "substrate": {"formula": "NbB", "space_group": "Cmcm", "lattice_lengths_A": [3.292, 8.725, 3.164], "face": "(010)", "cells_in_the_ending": 1, "outer_planes_before_relaxing": "Nb, B at 0.8 Å, B at 1.8 Å, Nb at 2.5 Å", "on_the_relaxed_bare_face": "each element's outermost atom lies at a depth of 0.0 Å for Nb and 0.8 Å for B", "bare_work_function_eV": 4.12}, "film": {"formula": "HfSiS", "space_group": "P4/nmm", "lattice_lengths_A": [3.515, 3.515, 7.999], "face": "(001)", "cells_in_the_ending": 1, "outer_planes_before_relaxing": "S, Hf at 0.9 Å", "on_the_relaxed_bare_face": "each element's outermost atom lies at a depth of 0.0 Å for S, 1.0 Å for Hf and 3.1 Å for Si", "note": "The lattice lengths are the unstrained crystal's, and the bare levels the strained film's.", "bare_work_function_eV": 4.78}, "fit": "4 cells of HfSiS(001) on 5 of NbB(010), with [010] along [10-2], in 52.1 Å² and 108 atoms; the film is strained by +4.7% and +0.7% in the plane and −1.5% along its normal", "values": {"work_of_separation_J_per_m2": 2.49, "shortest_distance_across_A": 2.36, "contact_potential_eV": 0.66}, "standard_errors": {}, "definitions": {"work_of_separation_J_per_m2": "The energy to part the interface into two relaxed slabs, with the film still strained.", "shortest_distance_across_A": "The shortest distance between an atom of the substrate and one of the film.", "contact_potential_eV": "The film's work function less the substrate's, on the bare faces that join."}, "search": ["the learned potential PET-MAD, with D3's dispersion, relaxed 32 placings, and has a work of separation of 2.63 J/m² for this one", "NbB ends, before relaxing and in one cell of its face, in Nb, B at 0.8 Å, B at 1.8 Å, Nb at 2.5 Å", "HfSiS ends, before relaxing and in one cell of its face, in S, Hf at 0.9 Å"], "other_endings": [], "bonding": "shortest distance across 2.36 Å (S–Nb, the film's atom first); contacts within 1.17 times their covalent radii and 0.7 Å of both atoms' shortest: S–Nb 17.3 per nm² at 2.36–2.89 Å, Hf–Nb 7.7 per nm² at 3.24–3.25 Å", "structure": {"cell_A": [[-6.328, 3.292, 0.0], [-3.164, -6.584, 0.0], [0.0, 0.0, 40.32]], "symbols": "Nb B B Nb Nb B B Nb Nb B B Nb Nb B B Nb Nb B B Nb Nb B B Nb Nb B B Nb Nb B B Nb Nb B B Nb Nb B B Nb Nb B B Nb Nb B B Nb Nb B B Nb Nb B B Nb Nb B B Nb S Hf Si Si Hf S S Hf Si Si Hf S S Hf Si Si Hf S S Hf Si Si Hf S S Hf Si Si Hf S S Hf Si Si Hf S S Hf Si Si Hf S S Hf Si Si Hf S", "substrate_atoms": 60, "positions_from_the_learned_potential_A": [[-5.54, -3.29, 6.58], [-3.96, -1.65, 7.31], [-5.54, -1.65, 8.3], [-3.95, -3.29, 9.06], [-5.54, -1.65, 10.87], [-3.96, -0.0, 11.63], [-5.54, -3.29, 12.65], [-3.95, -1.64, 13.4], [-5.53, -3.29, 15.24], [-3.96, -1.65, 15.99], [-5.54, -1.67, 16.95], [-3.96, -0.06, 17.8], [-5.54, -0.0, 6.58], [-3.96, 1.64, 7.31], [-5.54, 1.64, 8.3], [-3.95, -0.0, 9.06], [-5.54, 1.65, 10.87], [-7.12, -3.29, 11.63], [-5.54, 0.0, 12.65], [-3.95, 1.65, 13.4], [-5.54, 0.0, 15.24], [-3.96, 1.63, 16.03], [-5.53, 1.67, 16.95], [-7.12, -3.29, 17.77], [-2.38, -3.29, 6.58], [-0.79, -1.65, 7.31], [-2.37, -1.65, 8.3], [-7.12, -0.0, 9.06], [-2.37, -1.65, 10.87], [-0.79, -0.0, 11.63], [-2.37, -3.29, 12.65], [-7.12, 1.64, 13.4], [-2.38, -3.3, 15.22], [-7.12, 1.65, 15.99], [-2.37, -1.65, 16.85], [-0.87, 0.01, 17.82], [-2.38, -0.0, 6.58], [-3.96, -4.94, 7.31], [-5.54, -4.94, 8.3], [-0.79, -0.0, 9.06], [-5.54, -4.94, 10.87], [-3.96, -3.29, 11.63], [-2.37, 0.0, 12.65], [-3.95, -4.94, 13.4], [-2.37, 0.01, 15.22], [-3.95, -4.94, 16.03], [-5.56, -4.93, 16.96], [-3.87, -3.3, 17.82], [-8.7, -3.29, 6.58], [-7.12, -1.65, 7.31], [-2.37, -4.94, 8.3], [-7.12, -3.29, 9.06], [-2.37, -4.94, 10.87], [-7.12, -0.0, 11.63], [-8.7, -3.29, 12.65], [-7.12, -1.65, 13.4], [-8.71, -3.29, 15.24], [-7.12, -1.63, 16.03], [-8.68, -1.65, 16.96], [-7.1, 0.06, 17.8], [-7.91, -0.83, 33.74], [-3.95, -4.94, 32.8], [-8.7, -2.47, 30.7], [-3.16, -3.3, 30.7], [-7.91, -0.83, 28.59], [-3.95, -4.94, 27.73], [-7.91, -0.83, 25.83], [-3.95, -4.94, 24.97], [-8.7, -2.47, 22.87], [-3.16, -3.29, 22.85], [-7.92, -0.85, 20.76], [-3.95, -4.94, 19.85], [-4.74, -2.47, 33.74], [-7.11, -3.3, 32.8], [-5.53, -4.12, 30.7], [-6.32, -1.65, 30.7], [-4.74, -2.48, 28.59], [-7.11, -3.3, 27.73], [-4.74, -2.48, 25.83], [-7.11, -3.3, 24.97], [-5.53, -4.12, 22.87], [-6.32, -1.64, 22.88], [-4.75, -2.46, 20.76], [-7.12, -3.29, 20.14], [-6.32, 2.46, 33.74], [-2.37, -1.65, 32.8], [-7.12, 0.82, 30.7], [-1.58, -0.0, 30.7], [-6.32, 2.46, 28.59], [-2.37, -1.65, 27.73], [-6.32, 2.46, 25.83], [-2.37, -1.65, 24.97], [-7.12, 0.81, 22.84], [-1.57, -0.01, 22.85], [-6.31, 2.44, 20.76], [-2.37, -1.65, 19.61], [-3.16, 0.82, 33.74], [-5.53, -0.0, 32.8], [-3.95, -0.83, 30.7], [-4.74, 1.64, 30.7], [-3.16, 0.82, 28.59], [-5.53, -0.01, 27.73], [-3.16, 0.82, 25.83], [-5.53, -0.01, 24.97], [-3.94, -0.82, 22.84], [-4.75, 1.64, 22.88], [-3.15, 0.84, 20.76], [-5.53, -0.0, 19.85]], "relaxed_positions_A": [[-5.54, -3.29, 6.58], [-3.96, -1.65, 7.31], [-5.54, -1.65, 8.3], [-3.95, -3.29, 9.06], [-5.54, -1.65, 10.87], [-3.96, 0.0, 11.63], [-5.54, -3.29, 12.65], [-3.96, -1.64, 13.39], [-5.54, -3.29, 15.26], [-3.96, -1.65, 16.0], [-5.55, -1.68, 16.97], [-3.96, -0.07, 17.83], [-5.54, -0.0, 6.58], [-3.96, 1.64, 7.31], [-5.54, 1.64, 8.3], [-3.95, -0.0, 9.06], [-5.54, 1.65, 10.87], [-7.12, -3.29, 11.63], [-5.54, 0.0, 12.65], [-3.96, 1.65, 13.4], [-5.54, 0.0, 15.26], [-3.95, 1.63, 16.06], [-5.53, 1.68, 16.97], [-7.12, -3.29, 17.8], [-2.38, -3.29, 6.58], [-0.79, -1.65, 7.31], [-2.37, -1.65, 8.3], [-7.12, -0.0, 9.06], [-2.37, -1.65, 10.87], [-0.79, 0.0, 11.63], [-2.37, -3.29, 12.65], [-7.12, 1.64, 13.39], [-2.38, -3.31, 15.23], [-7.11, 1.65, 16.0], [-2.37, -1.65, 16.84], [-0.89, 0.01, 17.84], [-2.38, -0.0, 6.58], [-3.96, -4.94, 7.31], [-5.54, -4.94, 8.3], [-0.79, -0.0, 9.06], [-5.54, -4.94, 10.87], [-3.96, -3.29, 11.63], [-2.37, 0.0, 12.65], [-3.96, -4.94, 13.39], [-2.37, 0.02, 15.23], [-3.96, -4.94, 16.04], [-5.55, -4.92, 16.97], [-3.86, -3.3, 17.84], [-8.7, -3.29, 6.58], [-7.12, -1.65, 7.31], [-2.37, -4.94, 8.3], [-7.12, -3.29, 9.06], [-2.37, -4.94, 10.87], [-7.12, 0.0, 11.63], [-8.7, -3.29, 12.65], [-7.12, -1.65, 13.4], [-8.7, -3.29, 15.26], [-7.12, -1.63, 16.06], [-8.69, -1.67, 16.97], [-7.11, 0.07, 17.84], [-7.91, -0.83, 33.84], [-3.95, -4.94, 32.9], [-8.7, -2.47, 30.79], [-3.16, -3.29, 30.8], [-7.91, -0.83, 28.69], [-3.95, -4.94, 27.83], [-7.91, -0.83, 25.93], [-3.95, -4.94, 25.07], [-8.71, -2.48, 22.95], [-3.16, -3.29, 22.92], [-7.9, -0.88, 20.84], [-3.95, -4.94, 19.87], [-4.74, -2.47, 33.84], [-7.12, -3.3, 32.9], [-5.53, -4.12, 30.79], [-6.32, -1.65, 30.8], [-4.74, -2.47, 28.69], [-7.12, -3.3, 27.83], [-4.74, -2.47, 25.93], [-7.12, -3.3, 25.07], [-5.52, -4.11, 22.95], [-6.32, -1.64, 22.96], [-4.77, -2.47, 20.84], [-7.12, -3.3, 20.16], [-6.33, 2.47, 33.84], [-2.37, -1.65, 32.9], [-7.12, 0.82, 30.79], [-1.58, -0.0, 30.8], [-6.32, 2.46, 28.69], [-2.37, -1.65, 27.83], [-6.32, 2.46, 25.93], [-2.37, -1.65, 25.07], [-7.12, 0.81, 22.91], [-1.58, -0.01, 22.92], [-6.3, 2.47, 20.84], [-2.37, -1.65, 19.65], [-3.16, 0.82, 33.84], [-5.53, -0.0, 32.9], [-3.95, -0.83, 30.79], [-4.74, 1.64, 30.8], [-3.16, 0.82, 28.69], [-5.53, -0.0, 27.83], [-3.16, 0.82, 25.93], [-5.53, -0.0, 25.07], [-3.94, -0.82, 22.91], [-4.74, 1.63, 22.96], [-3.17, 0.87, 20.84], [-5.53, -0.0, 19.88]], "largest_force_eV_per_A": 0.02}, "notes_on_the_results": {"warnings": ["HfSiS has few states at its Fermi level, which its faces, strain or doping can therefore move, and it's calculated without spin–orbit coupling."]}, "run_times": ["structure search with the learned potential PET-MAD and D3 (108 atoms): 102 s on 16 vCPUs (Intel Xeon).", "r²SCAN+rVV10 relaxation of a slab in our DFT code, 3 runs (48 to 108 atoms): 49 to 113 s each on 16 vCPUs (AMD EPYC, Intel Xeon).", "r²SCAN+rVV10 single point of a slab in our DFT code (108 atoms): 290 s on 60 vCPUs (Intel Xeon).", "r²SCAN+rVV10 single point of a slab in our DFT code, 2 runs (48 to 60 atoms): 85 to 142 s each on 16 vCPUs (Intel Xeon)."]}